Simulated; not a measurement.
{"material": "amorphous SiO₂/largely crystalline HfO₂ with an oxide layer of 50% Ba and 50% Ca", "family": "dipole layers between amorphous silica and largely crystalline hafnia", "design": {"dopant": "Ca", "codopant": "Ba", "share": 50}, "added_cations_1e14_per_cm2": {"Ba": 3.63, "Ca": 3.63}, "method": "Learned potentials made this structure. NEP89 quenched the two films, and PET-MAD relaxed them, and then, with every mass set to 25 u, melted the middle of the stack at 5000 K, held it at 3200 K for 4.5 ps, cooled it to 1400 K in 9 ps and then to 100 K, and relaxed it. r²SCAN at 500 eV (PAW, Γ point, dipole correction) then relaxed it for up to 12 steps, towards 0.12 eV/Å. Atoms tagged 0 stayed where the potentials put them, and those tagged 2 moved as one body. The undoped stacks' and crystalline oxides' values were calculated beforehand in the DFT code, with the same PAW files. A threshold shift is the vacuum step of a blank, which is the same stack with a layer of HfO₂, less this stack's.", "check_against_measurements": "This method missed its check: for six elements, differences between mean shifts were 0.32 V off, where 0.25 was allowed and predicting no change gives 0.44. That supports a large change's direction, and not its size. The other quantities are unchecked. No measured shift was compared for Ba. No measured shift was compared for Ca.", "limits": "There is no silicon channel, gate metal or fixed charge, and the layer was put at the interface by hand. The potentials have no explicit long-range electrostatics. PET-MAD's energies favour large dipoles more than r²SCAN's do, so it probably exaggerates differences between layers. The slab's free faces can set its gap. The melt's height is fixed by an assumed volume for each oxide, which the added thickness mostly repeats.", "note": "This is one small glass. Its step scatters from glass to glass by 0.6 to 1.2 V, depending on the layer, so only the mean of many is a prediction. A state's shares are as the DFT code divides it among the atoms, and another division would give other shares.", "zero_of_the_shifts": "The blank only adds HfO₂ to HfO₂, which should shift nothing, yet its vacuum step lies 0.26 ± 0.05 V from that of the stack with no layer, for an unknown cause. So the zero of these shifts is unsure by about that much, and those from the blank were mostly more negative than the measured ones.", "threshold_shift_of_all_cells_V": {"mean": -1.093, "standard_error": 0.077, "cells": 128, "mean_from_the_stack_with_no_layer": -0.828}, "r2SCAN": {"vacuum_step_hafnia_less_silica_eV": -0.654, "slab_gap_eV": 3.879, "highest_filled_state_shares": {"Si": 0.0, "O": 0.95, "Hf": 0.05, "Ca": 0.0, "Ba": 0.0}, "lowest_empty_state_shares": {"Si": 0.05, "O": 0.51, "Hf": 0.36, "Ca": 0.03, "Ba": 0.06}, "threshold_shift_V": -0.854, "largest_force_left_eV_per_angstrom": 0.043, "dopants": {"Ba": {"effective_coordination_number": 4.85, "oxygen_bond_angstrom": 2.717, "share_of_its_oxygens_on_Si": 0.64, "share_of_its_oxygens_on_Hf": 0.59}, "Ca": {"effective_coordination_number": 4.88, "oxygen_bond_angstrom": 2.33, "share_of_its_oxygens_on_Si": 0.68, "share_of_its_oxygens_on_Hf": 0.63}}, "Si_O_Si_bridges": 35, "oxygens_on_one_Si": 26, "O_O_bonds": 0}, "structure_from_the_learned_potentials": {"cell_angstrom": [10.5, 10.5, 29.0], "elements": "Si O O O O O O Si O Si O O Si O Si Si O O O O O O O Si O Si Si Si O Si O O Si O Si O O O Si Si O O O O O O Si Si O O O O O O Si Si O O O O O Si Si O O O O Si O Si O Si O Hf Hf O Hf Hf Hf O O Hf Hf O O Hf Hf O Hf O O O O O O O Hf O Hf Hf O O O Hf O O O O O O Hf O O Hf O O O Hf O O O Hf O O O Hf O Hf O O O O O O O Hf Hf O Hf Hf O O O O O Ca Ca O O O Ba Ba O Ca Ca O Ba O O Ba", "tags": "0001010101010001011001101010100111000001011010011110001100101100101111101222212122212212112121222111122122112211111112222221122111212121122121111111111111111111", "positions_angstrom": [[4.192, 7.309, 6.141], [10.113, 2.678, 6.817], [5.676, 0.878, 5.019], [5.287, 4.106, 11.751], [7.445, 2.252, 6.524], [8.358, 8.354, 10.926], [2.158, 2.069, 6.295], [5.604, 2.769, 15.478], [2.629, 6.923, 5.913], [2.533, 6.745, 11.842], [1.363, 6.406, 8.242], [10.342, 8.229, 9.152], [7.486, 5.762, 8.475], [6.693, 7.176, 8.362], [5.198, 10.013, 5.838], [9.255, 9.201, 9.883], [8.448, 8.192, 6.274], [7.729, 5.253, 9.981], [9.168, 3.654, 11.419], [10.499, 6.681, 5.874], [5.989, 3.708, 5.151], [3.905, 3.379, 9.721], [2.986, 0.21, 14.397], [3.377, 1.341, 7.091], [0.508, 0.404, 13.572], [1.363, 6.176, 6.614], [1.462, 0.382, 14.945], [5.959, 2.256, 5.901], [5.336, 1.78, 14.071], [1.162, 3.162, 6.977], [6.44, 9.789, 6.859], [6.114, 9.65, 15.203], [0.659, 6.944, 9.571], [10.125, 10.367, 10.581], [8.837, 1.728, 7.122], [5.156, 6.067, 5.782], [8.263, 9.516, 8.677], [6.666, 4.734, 7.521], [5.213, 7.354, 8.979], [1.134, 6.269, 14.627], [4.788, 8.552, 5.235], [8.413, 1.042, 12.877], [4.799, 5.956, 9.726], [4.737, 2.256, 7.001], [3.972, 10.205, 11.907], [1.644, 3.34, 8.533], [6.424, 5.077, 5.927], [9.311, 0.138, 13.789], [6.05, 9.07, 12.509], [2.932, 5.226, 11.402], [3.883, 7.592, 12.158], [8.926, 6.031, 7.792], [8.643, 1.626, 8.729], [3.774, 10.405, 6.507], [4.334, 4.681, 10.644], [6.454, 8.078, 15.639], [4.245, 7.67, 7.738], [7.83, 5.786, 5.426], [5.121, 8.585, 10.016], [1.404, 4.589, 6.29], [4.79, 4.086, 15.059], [8.976, 5.197, 11.086], [8.938, 6.659, 6.281], [8.978, 0.225, 6.509], [1.904, 1.964, 10.875], [2.813, 1.052, 8.588], [1.816, 7.54, 10.612], [2.61, 2.427, 9.512], [10.322, 5.828, 10.391], [4.756, 8.828, 11.55], [8.54, 6.008, 12.429], [8.029, 9.513, 7.067], [9.176, 0.157, 15.414], [9.571, 1.466, 23.554], [4.323, 9.3, 22.453], [0.824, 7.861, 23.978], [6.072, 1.465, 23.555], [2.21, 8.166, 16.984], [9.571, 6.716, 23.553], [4.368, 9.371, 20.319], [2.573, 8.183, 22.161], [7.821, 9.303, 22.457], [2.572, 6.713, 23.55], [0.01, 1.626, 19.013], [0.819, 5.42, 23.92], [0.822, 4.049, 22.452], [9.572, 10.452, 19.693], [7.817, 5.422, 23.927], [4.181, 2.965, 18.504], [7.966, 1.545, 19.453], [7.823, 2.615, 23.98], [5.18, 7.663, 16.55], [6.072, 2.935, 22.165], [4.603, 1.431, 19.802], [7.823, 7.864, 23.981], [4.321, 7.861, 23.979], [7.821, 4.052, 22.455], [2.433, 6.778, 15.505], [7.826, 7.864, 12.751], [6.365, 0.421, 19.92], [7.85, 9.546, 20.388], [2.572, 2.933, 22.16], [4.32, 2.612, 23.979], [4.881, 10.441, 13.871], [7.817, 0.173, 23.929], [9.56, 0.214, 21.97], [2.64, 4.016, 17.575], [4.382, 4.15, 20.286], [0.824, 2.611, 23.978], [2.568, 0.209, 21.968], [2.793, 0.136, 19.771], [9.248, 9.867, 17.884], [6.056, 7.056, 19.402], [6.052, 5.174, 19.81], [6.103, 9.966, 18.216], [3.132, 9.623, 18.041], [6.712, 7.146, 14.34], [0.823, 9.299, 22.452], [9.571, 8.187, 22.165], [6.067, 0.212, 21.969], [0.819, 0.17, 23.922], [4.322, 4.05, 22.452], [2.569, 5.458, 21.968], [0.471, 7.794, 17.674], [7.79, 4.261, 20.259], [6.072, 6.713, 23.554], [6.066, 5.462, 21.967], [4.914, 8.361, 18.548], [0.559, 4.034, 20.299], [4.955, 2.033, 16.799], [4.322, 0.17, 23.925], [1.532, 6.748, 13.08], [6.073, 8.186, 22.166], [5.561, 4.436, 18.024], [9.56, 5.462, 21.968], [9.68, 8.728, 16.296], [9.422, 3.267, 19.545], [9.572, 2.937, 22.165], [2.572, 1.464, 23.552], [1.132, 2.726, 17.499], [4.322, 5.419, 23.924], [1.142, 9.548, 15.789], [9.91, 3.822, 17.696], [2.465, 1.717, 18.602], [9.139, 9.0, 13.607], [4.149, 5.569, 16.57], [10.167, 2.102, 10.175], [10.288, 7.01, 15.136], [7.837, 8.026, 16.455], [1.308, 1.776, 15.739], [8.738, 4.698, 15.057], [2.899, 3.329, 13.492], [0.958, 4.676, 14.623], [7.446, 0.711, 16.776], [1.624, 10.241, 11.514], [0.938, 9.652, 20.223], [6.966, 2.277, 11.176], [7.194, 2.767, 15.668], [3.284, 7.031, 18.268], [1.297, 6.407, 19.856]]}, "structure_after_r2SCAN": {"cell_angstrom": [10.5, 10.5, 29.0], "elements": "Si O O O O O O Si O Si O O Si O Si Si O O O O O O O Si O Si Si Si O Si O O Si O Si O O O Si Si O O O O O O Si Si O O O O O O Si Si O O O O O Si Si O O O O Si O Si O Si O Hf Hf O Hf Hf Hf O O Hf Hf O O Hf Hf O Hf O O O O O O O Hf O Hf Hf O O O Hf O O O O O O Hf O O Hf O O O Hf O O O Hf O O O Hf O Hf O O O O O O O Hf Hf O Hf Hf O O O O O Ca Ca O O O Ba Ba O Ca Ca O Ba O O Ba", "tags": "0001010101010001011001101010100111000001011010011110001100101100101111101222212122212212112121222111122122112211111112222221122111212121122121111111111111111111", "positions_angstrom": [[4.192, 7.309, 6.141], [10.113, 2.678, 6.817], [5.676, 0.878, 5.019], [5.346, 4.105, 11.73], [7.445, 2.252, 6.524], [8.325, 8.372, 10.93], [2.158, 2.069, 6.295], [5.759, 2.701, 15.439], [2.629, 6.923, 5.913], [2.567, 6.737, 11.844], [1.363, 6.406, 8.242], [10.287, 8.138, 9.163], [7.486, 5.762, 8.475], [6.693, 7.176, 8.362], [5.198, 10.013, 5.838], [9.253, 9.165, 9.88], [8.448, 8.192, 6.274], [7.738, 5.27, 9.981], [9.122, 3.597, 11.405], [10.499, 6.681, 5.874], [5.989, 3.708, 5.151], [3.898, 3.378, 9.737], [3.088, 0.161, 14.412], [3.377, 1.341, 7.091], [0.612, 0.316, 13.589], [1.363, 6.176, 6.614], [1.566, 0.312, 14.962], [5.959, 2.256, 5.901], [5.469, 1.721, 14.024], [1.162, 3.162, 6.977], [6.44, 9.789, 6.859], [6.179, 9.592, 15.207], [0.653, 6.889, 9.586], [10.184, 10.298, 10.549], [8.837, 1.728, 7.122], [5.156, 6.067, 5.782], [8.263, 9.516, 8.677], [6.666, 4.734, 7.521], [5.213, 7.354, 8.979], [1.267, 6.248, 14.637], [4.788, 8.552, 5.235], [8.543, 0.955, 12.846], [4.8, 5.96, 9.728], [4.737, 2.256, 7.001], [4.036, 10.22, 11.896], [1.644, 3.34, 8.533], [6.424, 5.077, 5.927], [9.415, 0.047, 13.782], [6.096, 9.036, 12.505], [2.976, 5.214, 11.44], [3.912, 7.606, 12.125], [8.926, 6.031, 7.792], [8.643, 1.626, 8.729], [3.774, 10.405, 6.507], [4.361, 4.678, 10.651], [6.544, 8.024, 15.627], [4.245, 7.67, 7.738], [7.83, 5.786, 5.426], [5.138, 8.604, 9.996], [1.404, 4.589, 6.29], [4.906, 4.002, 15.058], [8.982, 5.144, 11.076], [8.938, 6.659, 6.281], [8.978, 0.225, 6.509], [1.902, 1.946, 10.873], [2.813, 1.052, 8.588], [1.817, 7.493, 10.609], [2.604, 2.427, 9.517], [10.356, 5.732, 10.386], [4.804, 8.836, 11.541], [8.609, 5.976, 12.42], [8.029, 9.513, 7.067], [9.26, 0.066, 15.402], [9.793, 1.361, 23.543], [4.545, 9.194, 22.442], [1.046, 7.755, 23.966], [6.294, 1.359, 23.544], [2.328, 8.09, 17.028], [9.793, 6.61, 23.542], [4.58, 9.283, 20.31], [2.795, 8.078, 22.15], [8.043, 9.197, 22.445], [2.794, 6.607, 23.539], [0.202, 1.53, 19.015], [1.041, 5.314, 23.909], [1.044, 3.944, 22.44], [9.772, 10.354, 19.69], [8.039, 5.317, 23.916], [4.38, 2.871, 18.494], [8.146, 1.444, 19.458], [8.045, 2.509, 23.969], [5.302, 7.579, 16.56], [6.294, 2.83, 22.154], [4.814, 1.322, 19.762], [8.045, 7.758, 23.97], [4.543, 7.755, 23.968], [8.042, 3.947, 22.443], [2.569, 6.74, 15.514], [7.884, 7.806, 12.751], [6.566, 0.292, 19.917], [8.062, 9.437, 20.38], [2.794, 2.827, 22.148], [4.542, 2.506, 23.968], [4.968, 10.392, 13.874], [8.039, 0.068, 23.918], [9.782, 0.108, 21.958], [2.84, 3.92, 17.55], [4.602, 4.028, 20.266], [1.046, 2.506, 23.967], [2.789, 0.103, 21.957], [3.002, 0.056, 19.769], [9.379, 9.798, 17.885], [6.206, 6.948, 19.389], [6.256, 5.069, 19.796], [6.287, 9.847, 18.207], [3.299, 9.545, 18.04], [6.751, 7.106, 14.313], [1.044, 9.194, 22.441], [9.793, 8.082, 22.154], [6.289, 0.106, 21.958], [1.041, 0.064, 23.911], [4.544, 3.944, 22.441], [2.79, 5.353, 21.956], [0.586, 7.712, 17.7], [7.996, 4.167, 20.244], [6.294, 6.607, 23.542], [6.288, 5.356, 21.956], [5.07, 8.263, 18.548], [0.781, 3.932, 20.267], [5.168, 1.928, 16.766], [4.544, 0.064, 23.913], [1.6, 6.798, 13.103], [6.295, 8.08, 22.154], [5.767, 4.334, 18.003], [9.782, 5.357, 21.957], [9.794, 8.656, 16.319], [9.62, 3.167, 19.552], [9.794, 2.831, 22.154], [2.794, 1.358, 23.541], [1.32, 2.654, 17.526], [4.544, 5.313, 23.912], [1.255, 9.485, 15.817], [10.081, 3.732, 17.698], [2.657, 1.639, 18.609], [9.241, 8.913, 13.578], [4.286, 5.492, 16.587], [10.145, 2.033, 10.234], [10.413, 6.947, 15.174], [7.948, 7.954, 16.406], [1.419, 1.712, 15.75], [8.908, 4.664, 15.148], [2.996, 3.273, 13.513], [1.108, 4.655, 14.588], [7.568, 0.677, 16.792], [1.673, 10.215, 11.516], [1.139, 9.552, 20.21], [6.941, 2.176, 11.259], [7.353, 2.711, 15.59], [3.396, 6.953, 18.293], [1.383, 6.372, 19.918]]}, "run_times": ["melt and quench of 2 cells with the learned potential PET-MAD, 64 runs (160 atoms): 1,966 to 6,242 s each on 4 vCPUs (AMD EPYC, Intel Xeon).", "r²SCAN relaxation, 128 runs (160 atoms): 118 to 1,112 s each on 16 vCPUs (AMD EPYC, Intel Xeon).", "HSE06 single point, 4 runs (160 atoms): 519 to 1,405 s each on 16 vCPUs (AMD EPYC, Intel Xeon)."]}